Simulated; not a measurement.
{"formula": "NaBNH5", "space_group": "Pbca", "property": "band gap", "method": {"name": "HSE06, without phonons or spin–orbit coupling, but for the values that name the coupling", "program": "dft"}, "notes": ["HSE06's band edges were sought on its k-mesh, at points where the ground state's bands lie at or near their edges, and where its own levels pointed to a narrower gap. So a place that symmetry doesn't fix is usually taken from those bands, and is only rough.", "Coordinates of k are in the reciprocal axes of the conventional cell."], "values": {"band_gap_eV": 5.55, "gap_type": "indirect", "valence_top_at": "near k = (0.39, 0.07, 0)", "conduction_bottom_at": "Γ", "least_direct_gap_eV": 5.76, "least_direct_gap_at": "Γ", "band_gap_with_spin_orbit_eV": 5.55}, "structure": {"cell": {"a": 5.531, "b": 7.218, "c": 14.15}, "sites": [["Na", "8c", 0.0791, 0.0403, 0.1679], ["B", "8c", 0.053, 0.5914, 0.8577], ["N", "8c", 0.236, 0.0756, 0.9275], ["H", "8c", 0.006, 0.5648, 0.1701], ["H", "8c", 0.116, 0.6832, 0.788], ["H", "8c", 0.1345, 0.1658, 0.6106], ["H", "8c", 0.1819, 0.2013, 0.9518], ["H", "8c", 0.22, 0.5013, 0.9859]], "relaxed_in": "r²SCAN+rVV10", "starting_structure": "a measured one from the Crystallography Open Database"}, "ground_state": {"method": "r²SCAN+rVV10", "program": "dft", "energy_above_hull_meV_per_atom": 36, "band_gap_eV": 4.51, "magnetic_order": "none"}, "notes_on_the_results": {"notes": ["Spin–orbit coupling doesn't change the gap in r²SCAN on this structure, and so is taken not to change HSE06's.", "The remaining notes are on the crystal's structure and ground state.", "Its volume ends 7% smaller than in the measured structure from which it began. The calculation leaves out thermal and zero-point expansion."], "on_the_method": {"known_error": "In our tests on crystals other than halides to which it gave 4 to 6 eV, HSE06 missed 14 measured band gaps by 0.4 eV on average, nearly always too narrow, and 28 edges of absorption by as much, either way."}}, "run_times": {"this_property": ["HSE06 single point with band energies (64 atoms, 18 k-points, bands at 7 k-points): 49 s on 32 vCPUs (AMD EPYC).", "r²SCAN single point (64 atoms, 16 k-points): 15 s on 4 vCPUs (AMD EPYC).", "r²SCAN single point (64 atoms, 105 k-points): 32 s on 16 vCPUs (Intel Xeon).", "r²SCAN single point with band energies, 2 runs (64 atoms, 16 k-points): 10 s (bands at 14 k-points) and 20 s (bands at 43 k-points) on 16 vCPUs (AMD EPYC).", "r²SCAN+SOC single point with band energies (64 atoms, 16 k-points, with a search for the band edges over many further k-points): 26 s on 16 vCPUs (AMD EPYC).", "Together these used 51 vCPU-minutes.", "Of these, the runs added for a study of the band edges with spin–orbit coupling (methods run: r²SCAN, r²SCAN+SOC) used 24 vCPU-minutes.", "A calculation may also rest on runs that weren't added for it."]}}